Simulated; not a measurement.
{"fragment": "CH3CHCH2", "formula": "C3H6", "face": "CoAl(110)", "about": "Part of a network of reactions for the thermal atomic layer deposition of CoAl on itself. The slab was cut from the crystal at rev-vdW-DF2's lattice (a = 2.839 Å), and is 6.2 Å thick, with its lowest 50% of atoms held and Al and Co outermost. It's the face that NiAl and RhAl have lowest in rev-vdW-DF2, and its surface energy is 5% above that of CoAl's own lowest, (210), at the middle of the film's range of chemical potentials. In rev-vdW-DF2's tests of this slab with Cl, CO and an adatom, a finer k-mesh than the energies' moved an energy of adsorption by up to 0.02 eV (0.8%), a wider cell (where the site was the same) by 0.006 eV (0.3%), and more held layers by 0.04 eV (1.9%), where the percentages are of those energies' mean size. The clean slab has no moment in rev-vdW-DF2, but r²SCAN+rVV10 has a magnetic state that is 41 meV an atom lower, which isn't used.", "method": "Plane-wave PAW DFT. rev-vdW-DF2 made the structures and vibrations, from starts that learned potentials proposed, and r²SCAN+rVV10, optB88-vdW and RPBE are single points on those structures. optB88-vdW is close kin to rev-vdW-DF2, so their agreement shows little, and RPBE has no dispersion, so it binds large fragments too weakly. A star marks what is adsorbed. Each fragment is alone in its cell on a clean face, where a film that grows is crowded and rough. Energies are electronic, with no zero-point energy unless they say so. The slab is Al32Co32, with its lowest 32 atoms held, in a cell of 0.91 nm² by 22.5 Å, with a dipole correction. Its k-mesh is 2×2 shifted for structures and 3×3 shifted for energies, which are extrapolated from a Gaussian smearing of 0.2 eV. Each energy had a search for lower electronic states. rev-vdW-DF2's also tested for a magnet, and the other methods have spin only where it found one. Free molecules and solids were relaxed in rev-vdW-DF2 too, in cells and meshes of their own, and each method has one cutoff for them and the slab. Atoms count as bonded within 1.22 times the sum of their covalent radii plus 0.1 Å, and hollows of different stacking aren't told apart. Wavenumbers are with the slab held still, so by the reduced mass the stretch of a bond to one of its atoms is too low, by up to about half where that atom is much the lighter.", "search": "The learned potential PET-MAD relaxed 112 starts, which were made by docking it at random sites. It then tried 64 changes to the lowest. Another learned potential relaxed 144 more starts. DFT relaxed 5 of the proposed structures.", "known_errors": ["Against 9 binding energies of H, O and small molecules on Ru, Rh and Ir, derived from measurements, the mean absolute error was 0.33 eV (29% of the mean size) in rev-vdW-DF2, 0.49 (43%) in r²SCAN+rVV10, 0.33 (29%) in optB88-vdW and 0.29 (25%) in RPBE. In rev-vdW-DF2, all of them were too strong. RPBE's error is mostly that of NH₃ and two alkanes, which it binds too weakly or not at all. In rev-vdW-DF2, 7 differences between them of over 0.2 eV (0.61 on average) were 25% off, and 100% had the right sign. So rev-vdW-DF2 missed our pass mark (0.2 eV and 25%, with differences under 50% off and 85% right in sign). Trends between faces are barely tested. No measured case had a halogen, a precursor or a large ligand, or was on Mo or a compound.", "A random 75 early fragments were searched again, about three times as hard and from another seed. In rev-vdW-DF2 that found a state over 0.1 eV lower (3% of a mean formation energy) in 6 of them, by at most 0.8 eV. The larger ones among them had had about 50 to 65 starts on PET-MAD, where later ones have 112."], "adsorption_energy_eV": {"reaction": "CH3CHCH2(g) → CH3CHCH2*", "rev-vdW-DF2": -1.39, "r²SCAN+rVV10": -1.67, "optB88-vdW": -1.25, "RPBE": -0.44, "range": "1.23 eV, 104% of their mean size (0.42 eV without RPBE)", "signs": "agree"}, "formation_energy_eV": {"reaction": "3 CH4(g) → CH3CHCH2* + 3 H2(g)", "rev-vdW-DF2": 1.44, "r²SCAN+rVV10": 1.5, "optB88-vdW": 1.55, "RPBE": 2.6, "range": "1.16 eV, 65% of their mean size (0.11 eV without RPBE)", "signs": "agree"}, "desorption": {"about": "Whole, by detailed balance with an ideal gas, assuming that every collision sticks with no barrier, on 15 sites a nm². It may react sooner. The adsorbate's atoms vibrate harmonically on a rigid slab, with imaginary modes and those under 50 cm⁻¹ raised to that, which understates the entropy of what is loosely bound.", "°C": [200, 300, 400], "rev-vdW-DF2_zero_point_change_on_adsorbing_eV": 0.0, "free_energy_of_adsorption_at_10_Pa_eV": {"rev-vdW-DF2": [-0.07, 0.2, 0.48], "r²SCAN+rVV10": [-0.35, -0.08, 0.19], "optB88-vdW": [0.06, 0.34, 0.61]}, "log10_rate_constant_per_s": {"rev-vdW-DF2": [3.3, 5.8, 7.6], "r²SCAN+rVV10": [0.3, 3.4, 5.5], "optB88-vdW": [4.8, 7.0, 8.6], "range": [4.5, 3.6, 3.1]}, "unbound_at_this_structure_or_too_weakly_bound_for_a_rate_in": ["RPBE"]}, "in_rev-vdW-DF2": {"bonded": "C to 1 Al and 2 Co; H to 1 Co; C to 1 Co", "bonds_to_the_slab_Å": {"C1–Co(s)": [2.07, 2.15], "C1–Al(s)": [2.31], "H3–Co(s)": [1.74], "C4–Co(s)": [2.04]}, "own_bonds_Å": {"C1–H2": 1.11, "C1–H3": 1.17, "C1–C4": 1.46, "C4–H5": 1.1, "C4–C6": 1.51, "C6–H7": 1.1, "C6–H8": 1.1, "C6–H9": 1.1}, "bader_charge_e": -0.57, "bader_charges_e": {"C1": -0.48, "H2": 0.01, "H3": -0.0, "C4": -0.13, "H5": -0.01, "C6": 0.03, "H7": 0.01, "H8": 0.0, "H9": -0.01}, "work_function_eV": {"clean": 5.0, "with_it": 4.39}, "d_band_centre_of_the_bonded_atoms_when_clean_eV": -0.72, "largest_move_of_a_slab_atom_Å": 0.21, "wavenumbers_cm-1": "76 124 207 222 255 348 434 472 750 843 905 984 1015 1124 1146 1163 1308 1356 1374 1420 1431 2209 2844 2907 2919 2974 3003", "poses_and_their_eV_above_it_on_the_structures_mesh": [["C to 1 Al and 2 Co; H to 1 Co; C to 1 Co", 0.0], ["C to 1 Al and 2 Co; H to 1 Co; C to 1 Co", 0.11], ["C to 1 Co; C to 1 Al and 2 Co; H to 1 Co", 0.23], ["C to 1 Co (×2)", 0.28]], "structure_Å": "C1 0.00 0.00 1.52; H2 0.78 -0.58 2.06; H3 -1.01 -0.59 1.63; C4 -0.09 1.38 1.97; H5 -1.11 1.73 2.19; C6 0.90 1.92 2.97; H7 0.97 3.02 2.93; H8 0.60 1.64 4.00; H9 1.91 1.52 2.80; Al(s) 1.36 -0.95 -0.09; Co(s) -1.16 -0.81 -0.10; Co(s) 0.39 1.34 -0.01"}, "run_times": ["a search for a fragment's poses with the learned potential PET-MAD (73 atoms): 408 s on 16 vCPUs (AMD EPYC).", "relaxations with a learned potential, and not DFT (73 atoms): 21 s on one shared H100.", "rev-vdW-DF2 relaxation of a slab, 6 runs (64 to 73 atoms): 17 to 198 s each on 16 vCPUs (AMD EPYC, Intel Xeon).", "rev-vdW-DF2 single point on a slab, with a search for lower electronic states, 3 runs (64 to 73 atoms): 11 to 343 s each on 16 vCPUs (AMD EPYC).", "r²SCAN+rVV10 single point on a slab, with a search for lower electronic states, 2 runs (64 to 73 atoms): 62 to 109 s each on 16 vCPUs (AMD EPYC).", "optB88-vdW single point on a slab, with a search for lower electronic states, 2 runs (64 to 73 atoms): 23 to 34 s each on 16 vCPUs (AMD EPYC).", "RPBE single point on a slab, with a search for lower electronic states, 2 runs (64 to 73 atoms): 15 to 32 s each on 16 vCPUs (AMD EPYC).", "rev-vdW-DF2 force constants of an adsorbate by finite differences in the DFT code, 2 runs (73 atoms): 347 to 389 s each on 16 vCPUs (AMD EPYC)."]}